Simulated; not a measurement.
{"property": "capture of carriers at a defect's level", "host": "anatase TiO₂", "formula": "TiO2", "space_group": "I4_1/amd", "defect": "Y on a site of Ti", "symbol": "Y_Ti", "level": "(0/-1)", "series": ["Capture at the levels of Y_Ti in anatase TiO₂", "Capture at the (0/-1) level of Y_Ti in anatase TiO₂, alone and with a neighbouring defect", "Capture at the (0/-1) level of defects on a site of Ti in anatase TiO₂", "Capture at the (0/-1) level of Y on a cation's site, in several hosts"], "method": "Every value is calculated by DFT, and not measured, in our plane-wave PAW DFT code. Each is under its method's name: the screened hybrid HSE06; DD-r²SCAN, which is r²SCAN with a share of 1/ε∞ = 0.166 of unscreened exact exchange; the middle-range hybrid HISS; or plain r²SCAN, whose gap is too narrow. The cell has 162 sites, on r²SCAN's lattice, with one mean-value k-point and smooth cutoffs centred on 510 eV (HSE06 and HISS) and 540 eV (DD-r²SCAN and r²SCAN). Each charge's start came from a search of many sites, shapes and spins in r²SCAN and HSE06, on an earlier build. HSE06 relaxed those starts. To find two states that a downhill path joins, one charge's structure is then given the other charge and relaxed. Each method relaxed both states at those spins, and followed each along the line through the minima, with closed shells kept unpolarised. Lower electronic states were searched for at both minima's structures, and not at the other points. The points take a looser SCF tolerance than the default, which moved a test's energy by under 0.2 meV. Where the carrier leaves its orbital on the defect, the difference of the two curves is extended as a straight line. Levels have Kumagai and Oba's correction (Phys. Rev. B 89, 195205), and count from that method's own band edges. The ions beyond the cell are added, as a second vibration that a point charge displaces, to the relaxation energies, Huang–Rhys factors, light, barriers and cross-sections. Cross-sections follow Alkauskas, Yan and Van de Walle (Phys. Rev. B 90, 075202), on each method's anharmonic curves. All take HSE06's electron–phonon coupling with the bands within 26 meV of the edge, uncorrected for the cell's charge, and a point charge's Sommerfeld factor at HSE06's harmonic mean mass. That analysis is by our own code. There is no spin–orbit coupling, dispersion term, vibrational entropy or narrowing of the gap by vibrations.", "lab_check": {"result": "This kind missed most of the marks that were set before it was compared with measurements. Only its levels passed. The figures are HSE06's, mostly for Si, Ge and GaN, and no gate oxide or silicon nitride was checked.", "levels": "Passed in HSE06 and DD-r²SCAN, and missed in the other two. 55 of 57 were found, and missed by 0.13 eV on average (10% of the gap), and by up to 0.67. DD-r²SCAN's missed by 0.13, HISS's by 0.18 and r²SCAN's by 0.28. Differences within a host missed by 0.14 eV, which is 90% of their mean size, though those over 0.2 eV had the right sign in 93% of pairs. The only three in oxides (Ga₂O₃ and ZnO) were all about 0.4 eV too shallow (34 to 71% of their depth). HSE06's gaps of GaN and AlN are 8% too narrow, and the other hybrids' 5 to 16% too wide. Oxides' gaps may be further off.", "relaxation_energies": "Missed. 20 were too large by 0.17 eV on average (53% of the measured mean), as an offset and not a factor, and the other hybrids' were larger still. In GaN about 0.07 eV of that comes from how the measured ones are defined. Changes within a host were good to 28%, and those over 0.1 eV had the right sign in 96% of pairs. Ten phonon energies were 37% too low, largely as they leave out the ions beyond the cell.", "light": "Missed. All 16 energies were too low, by 0.45 eV on average (17%; DD-r²SCAN's missed by 12% and HISS's by 11%) and by up to 1.3 in ZnO, though changes over 0.2 eV within a host all had the right sign. Ten widths in GaN were within 11% on average, but their order was unreliable.", "cross_sections": "Missed badly. 30 of 44 got a value. The 16 that release under three times their relaxation energy were off by a median factor of 10, and by up to 10⁵. The other 14 were off by a median factor of about 6,000, and by up to 10¹⁰ or more, nearly all too low, as were all 7 at attractive centres.", "barriers": "Missed. The cross-sections' own had a value for only 11, which missed by 0.02 eV on average, or as much as their size. Of the 16 classical barriers on the curves, 8 were under 0.1 eV, and the rest were 0.12 to 2.3 eV. So a high barrier or a small cross-section here doesn't show that the real capture is slow."}, "known_error": "A random sample, of 69 levels of 25 defects, was repeated in HSE06 in a cell about twice as large, at one k-point. In gaps over 2 eV the levels moved by 0.3% of the gap on average, the relaxation energies by 1.5% of their mean and the barriers by 5% of theirs. In narrower gaps those were 1.3%, 7% and 27%, the last mostly in a few cases. Cross-sections typically moved under twofold, but at worst by over 10⁵ (in Ge). By the later, fuller set of those repeats, about one in nine distances between the minima, and one in seven Huang–Rhys factors, moved by 10% or more. Searching 26 crossings in all coordinates changed their barriers by about 20% of their mean, and lowered 5 by over 0.1 eV. In a small cell, VASP's HSE06 repeated 172 sums of the two relaxation energies to 0.3% of their mean in the wider gaps, and to 0.5% in the narrower. In one more it ended in another electronic state, and was 55% higher. A barrier that rests on an extended curve is rough. Searching 61 defects again, with three times the random moves, found a lower state at 7 of their 183 stable charges (4%).", "definitions": "Q is the mass-weighted distance along the straight line from the higher charge's minimum (x = 0) to the lower's (x = 1). A charge's relaxation energy is its energy at the other's structure above its own minimum. Its phonon energy is from the cell's curvature along Q about that minimum, and its Huang–Rhys factor counts the phonons in its relaxation. A barrier on the curves is the least classical energy at which the two states meet, with the carrier at its band's edge. Tunnelling or a crossing off the line can make a real activation energy far lower, and a repulsive centre's field adds to it. Marcus's is (released − λ)²/4λ, for the mean relaxation energy λ, where the two are within twofold. A capture is inverted if it releases more than the final charge's relaxation energy. Light's energies are vertical ones, between the level and that band's edge. They're given where they lie in the gap and both charges keep the carrier on the defect, and don't show that it glows. A width is at half height, for a Gaussian. It takes one vibration along the line for all those in the cell, and so is narrower than they would give wherever soft and stiff ones both take part. A cross-section is for direct capture by many phonons alone, into one final structure, and is the coefficient over √(3kT/m), with the density-of-states mass. It leaves out capture through excited or hydrogen-like states, other vibrations, Auger capture and light, so a real one can be far larger. The carrier is taken to be in its band, though many oxides trap holes by themselves. A host's atom between the sites, with an empty site beside it, has sometimes just swung aside by about 1 Å, with its bonds whole. A small v is a vacancy.", "notes_with_values_in_HSE06_unless_they_name_another_method": ["In this host HSE06 traps a hole with no defect, about 0.51 eV from its band's edge. So a defect binds one only by as much as its level is deeper than that.", "Some of these results are doubtful; see the notes after them."], "band_gap_eV": {"HSE06": 3.68, "DD-r²SCAN": 3.97, "HISS": 4.47, "r²SCAN": 2.52}, "level_above_valence_band_eV": {"HSE06": 0.98, "DD-r²SCAN": 1.19, "HISS": 1.59, "r²SCAN": 0.26}, "distance_between_the_minima_u½Å": {"HSE06": 3.0, "DD-r²SCAN": 2.99, "HISS": 3.1, "r²SCAN": 2.66}, "longest_move_of_an_atom_Å": {"HSE06": 0.25, "DD-r²SCAN": 0.25, "HISS": 0.26, "r²SCAN": 0.21}, "part_of_each_relaxation_energy_from_ions_beyond_the_cell_eV": 0.24, "states": [{"charge": 0, "net_spin_μB": 1, "structure_in_HSE06": "One Y lies on a 6-fold site of Ti, with 6 O at 2.13 to 2.33 Å.", "relaxation_is_a_rough_one_from_an_extended_curve_in": "HSE06, DD-r²SCAN and r²SCAN", "relaxation_energy_eV": {"HSE06": 1.33, "DD-r²SCAN": 1.38, "HISS": 1.67, "r²SCAN": 0.94}, "phonon_energy_meV": {"HSE06": 35, "DD-r²SCAN": 35, "HISS": 37, "r²SCAN": 32}, "Huang_Rhys_factor": {"HSE06": 33.0, "DD-r²SCAN": 34.0, "HISS": 41.0, "r²SCAN": 24.0}}, {"charge": -1, "net_spin_μB": 0, "structure_in_HSE06": "One Y lies on a 6-fold site of Ti, with 6 O at 2.13 to 2.23 Å.", "relaxation_energy_eV": {"HSE06": 1.56, "DD-r²SCAN": 1.57, "HISS": 1.72, "r²SCAN": 1.29}, "phonon_energy_meV": {"HSE06": 38, "DD-r²SCAN": 39, "HISS": 39, "r²SCAN": 38}, "Huang_Rhys_factor": {"HSE06": 37.0, "DD-r²SCAN": 37.0, "HISS": 40.0, "r²SCAN": 30.0}}], "electron_capture": {"reaction": "Y_Ti(0) + e⁻ → Y_Ti(-1)", "centre": "neutral", "energy_released_eV": {"HSE06": 2.7, "DD-r²SCAN": 2.78, "HISS": 2.88, "r²SCAN": 2.26}, "Marcus's_barrier_eV": {"HSE06": 0.27, "DD-r²SCAN": 0.29, "HISS": 0.21, "r²SCAN": 0.29}, "emitted_light_eV": {"HSE06": 1.14, "DD-r²SCAN": 1.21, "HISS": 1.16, "r²SCAN": 0.97}, "its_width_at_0_K_eV": {"HSE06": 0.6, "DD-r²SCAN": 0.6, "HISS": 0.62, "r²SCAN": 0.58}, "doubts_on_the_cross_section": "The coupling along the line is very weak, as it is where symmetry forbids it, so other vibrations, or a band just past the edge, may carry the capture.", "direct_multiphonon_cross_section_at_300_K_cm²": {"HSE06": 6.8e-22, "DD-r²SCAN": 3.3e-22, "HISS": 7.2e-22, "r²SCAN": 2.4e-21}, "its_range_among_the_hybrids_in_decades": 0.3, "in_HSE06": {"coupling_eV_per_u½Å": 0.0005, "coupling_taken_at": "Y_Ti(0)", "Sommerfeld_factor_at_300_K": 1.0, "coefficient_at_300_K_cm³_per_s": 8.6e-15, "cross_section_cm²": {"150 K": 2.3e-22, "450 K": 2e-21}, "its_activation_energy_near_300_K_eV": 0.06}}, "hole_capture": {"reaction": "Y_Ti(-1) + h⁺ → Y_Ti(0)", "centre": "attractive", "energy_released_eV": {"HSE06": 0.98, "DD-r²SCAN": 1.19, "HISS": 1.59, "r²SCAN": 0.26}, "barrier_rests_on_an_extended_curve_in": "HSE06, DD-r²SCAN and r²SCAN", "barrier_on_the_curves_eV": {"HSE06": 0.03, "DD-r²SCAN": 0.01, "HISS": 0.0}, "Marcus's_barrier_eV": {"HSE06": 0.04, "DD-r²SCAN": 0.01, "HISS": 0.0, "r²SCAN": 0.16}, "absorbed_light_that_frees_the_carrier_eV": {"HSE06": 2.54, "DD-r²SCAN": 2.76, "HISS": 3.31, "r²SCAN": 1.55}, "doubts_on_the_cross_section": "A value over 2.9e-14 cm² passes what s-wave scattering allows at 300 K, so it only shows that the capture is very fast.", "direct_multiphonon_cross_section_at_300_K_cm²": {"HSE06": 1.7e-14, "DD-r²SCAN": 3.5e-14, "HISS": 4.6e-14, "r²SCAN": 2.4e-16}, "its_range_among_the_hybrids_in_decades": 0.4, "in_HSE06": {"coupling_eV_per_u½Å": 0.022, "coupling_taken_at": "Y_Ti(0)", "Sommerfeld_factor_at_300_K": 4.2, "coefficient_at_300_K_cm³_per_s": 1.7e-07, "cross_section_cm²": {"150 K": 3.1e-14, "450 K": 1.2e-14}, "its_activation_energy_near_300_K_eV": -0.02}}, "agreement_between_methods": {"the_level_lies": {"in the gap's lower half": "HSE06, DD-r²SCAN, HISS and r²SCAN"}, "the_lower_barrier_on_the_curves_is": {"the hole's": "HSE06, DD-r²SCAN, HISS and r²SCAN"}, "the_electron's_capture_is": {"inverted": "HSE06, DD-r²SCAN, HISS and r²SCAN"}, "the_hole's_capture_is": {"not inverted": "HSE06, DD-r²SCAN, HISS and r²SCAN"}, "range_of_λ_among_the_hybrids_as_percent_of_its_mean": 16}, "atoms_in_HSE06": {"orbital_that_takes_the_carrier": "By Löwdin's projections at x = 0.5 and one k-point, which can make like atoms differ, it has 68% on O6 (mostly p), and 2% on the half of the atoms that is furthest from the defect.", "bonds_and_near_distances_that_change_most_Å_from_0_to_-1": ["Ti2–O6 2.140 → 1.896", "O6–Ti1 2.145 → 1.930", "Ti2–O11 1.821 → 2.019", "Ti1–O12 1.823 → 1.995", "O6–Y1 2.333 → 2.232", "Ti3–O13 1.884 → 1.974"], "columns": "atom | place at x = 0, in Å from the defect's middle | move to x = 1, in Å | moments at x = 0 and 1, in μB | Bader charges likewise", "nearest_atoms": ["Y1 | 0.00 0.00 0.00 | 0.00 0.00 0.04 | 0.01 0.00 | 2.27 2.25", "O1 | 2.04 -0.01 0.59 | 0.01 0.00 0.02 | 0.00 0.00 | -1.25 -1.25", "O2 | -2.04 -0.01 0.59 | -0.01 0.00 0.02 | 0.00 0.00 | -1.25 -1.25", "O3 | 0.01 -2.07 -0.56 | 0.00 0.02 0.02 | 0.00 0.00 | -1.25 -1.25", "O4 | 0.01 2.07 -0.55 | 0.00 -0.02 0.02 | 0.00 0.00 | -1.25 -1.25", "O5 | 0.00 0.00 2.23 | 0.00 0.00 0.05 | 0.00 0.00 | -1.25 -1.25", "O6 | 0.00 0.00 -2.33 | 0.00 0.00 0.14 | 0.84 0.00 | -0.79 -1.25", "Ti1 | 0.00 2.14 -2.46 | 0.01 -0.23 0.02 | 0.00 0.00 | 2.42 2.44", "Ti2 | 0.00 -2.14 -2.47 | 0.00 0.25 0.03 | 0.00 0.00 | 2.42 2.44", "O7 | -1.87 1.86 -2.77 | -0.02 0.06 -0.02 | 0.04 0.00 | -1.23 -1.23", "O8 | 1.87 1.85 -2.78 | 0.03 0.06 -0.02 | 0.04 0.00 | -1.23 -1.23", "O9 | -1.87 -1.86 -2.79 | -0.03 -0.06 -0.02 | 0.04 0.00 | -1.23 -1.23", "O10 | 1.88 -1.87 -2.79 | 0.03 -0.05 -0.02 | 0.03 0.00 | -1.23 -1.23", "O11 | 0.00 -3.91 -2.06 | 0.00 0.05 0.03 | 0.00 0.00 | -1.21 -1.21", "O12 | 0.01 3.92 -2.06 | 0.00 -0.05 0.02 | 0.00 0.00 | -1.21 -1.22", "Ti3 | 0.00 -5.78 -2.42 | 0.00 0.12 0.02 | 0.00 0.00 | 2.45 2.44", "O13 | 0.02 -7.61 -1.95 | 0.00 0.02 0.00 | 0.00 0.00 | -1.22 -1.23"]}, "curves_in_HSE06": {"columns": "x | Q in u½Å | the cell's energy in eV above its own minimum, of Y_Ti(0) | of Y_Ti(-1). Brackets mark a point that the curve leaves out, as one charge's electrons are changing their state there or before it, and a dash one that wasn't obtained.", "points": ["-1.26 | -3.77 | 2.630 | 6.418", "-0.96 | -2.87 | 1.426 | 4.783", "-0.65 | -1.95 | 0.621 | 3.410", "-0.34 | -1.01 | 0.157 | 2.271", "0.00 | 0.00 | 0.000 | 1.315", "0.25 | 0.75 | 0.079 | 0.766", "0.50 | 1.50 | 0.302 | 0.356", "0.75 | 2.25 | 0.633 | 0.093", "1.00 | 3.00 | (0.953) | 0.000", "1.31 | 3.93 | (1.098) | 0.164", "1.59 | 4.75 | – | 0.626", "1.85 | 5.56 | – | 1.426", "2.12 | 6.36 | – | 2.628"]}, "host_crystal": {"primitive_cell_Å": ["-3.7775 0.0000 0.0000", "0.0000 -3.7775 0.0000", "1.8888 1.8888 4.7904"], "supercell_matrix": [[2, -1, 2], [1, -2, -2], [4, 1, 1]], "nearest_image_Å": 12.8, "means_over_directions_in_r²SCAN": {"optical_permittivity": 6.02, "static_permittivity": 47.8, "mean_longitudinal_optical_phonon_meV": 100}, "masses_of_one_band_and_valley_in_HSE06": {"electron": {"density_of_states": 0.86, "harmonic_mean": 0.61}, "hole": {"density_of_states": 1.5, "harmonic_mean": 1.4}}}, "notes_on_the_results": {"notes_with_values_in_HSE06_unless_they_name_another_method": ["The search for starts, in HSE06 or r²SCAN, met a state well under its own lowest Y_Ti(0), at this charge or another, in which the host had rearranged further or another defect had formed. That state wasn't taken as a start."]}, "run_times": ["HSE06 relaxation and search for lower electronic states in our DFT code, 3 runs (162 atoms): 29 to 38 s each on one H100.", "HSE06 in our DFT code: both charges' relaxations, the points of both curves, and the searches for lower electronic states (162 atoms): 251 s on one H100.", "HSE06 relaxation of the perfect supercell, and band edges in the primitive cell, in our DFT code (162 atoms): 15 s on one H100.", "HSE06 electron–phonon couplings with the band edges in our DFT code (162 atoms): 129 s on one H100.", "DD-r²SCAN in our DFT code: both charges' relaxations, the points of both curves, and the searches for lower electronic states (162 atoms): 277 s on one H100.", "DD-r²SCAN relaxation of the perfect supercell, and band edges in the primitive cell, in our DFT code (162 atoms): 18 s on one H100.", "HISS in our DFT code: both charges' relaxations, the points of both curves, and the searches for lower electronic states (162 atoms): 234 s on one H100.", "HISS relaxation of the perfect supercell, and band edges in the primitive cell, in our DFT code (162 atoms): 43 s on one H100.", "r²SCAN in our DFT code: both charges' relaxations, the points of both curves, and the searches for lower electronic states (162 atoms): 1,097 s on 32 vCPUs (AMD EPYC 9755).", "r²SCAN relaxation of the perfect supercell, and band edges in the primitive cell, in our DFT code (162 atoms): 27 s on 32 vCPUs (AMD EPYC 9755)."]}